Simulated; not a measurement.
{"formula": "Mo6Cr7", "space_group": "R-3m", "property": "Bader charges", "method": {"name": "r²SCAN, with Bader's analysis of the density", "program": "our DFT code", "known_error": "In our tests on over 100 crystals, our DFT code's and VASP's mean charges of an element differed by 0.01 e in the median, and by about 0.3 e at most, in perchlorates, where our DFT code's match a calculation with all the electrons."}, "notes": ["Sites are numbered by element in the order of the structure's list, and are given only where an element's atoms differ by 0.05 e or more.", "A Bader charge is not an oxidation state: in a salt it's usually smaller, and in an alloy it also counts how the atoms share the space.", "Our own script averages the atoms' charges, and gives any maximum of the density on a bond between two like atoms of a non-metal or metalloid to those atoms.", "Electrons between the atoms, as in an electride, count as an atom's unless the density has a maximum there.", "The remaining notes are on the crystal's structure and ground state.", "r²SCAN puts the magnetic metals Cr, Fe and Co too low in energy beside many of their compounds, so one that has been made can seem unstable, most of all where that element is among its competing phases."], "values": {"mean_charges_e": {"Mo": 0.05, "Cr": -0.04}, "charges_of_unlike_sites_e": {"Mo1": 0.07, "Mo2": 0.14, "Mo3": -0.07}, "mean_basin_volumes_Å3": {"Mo": 15.7, "Cr": 11.5}}, "structure": {"cell": {"a": 4.804, "c": 26.286}, "sites": [["Mo", "6c", 0, 0, 0.1682], ["Mo", "6c", 0, 0, 0.3513], ["Mo", "6c", 0, 0, 0.453], ["Cr", "3a", 0, 0, 0], ["Cr", "18h", 0.1656, 0.8344, 0.7416]], "relaxed_in": "r²SCAN", "starting_structure": "a calculated one from the Open Quantum Materials Database"}, "ground_state": {"method": "r²SCAN", "program": "our DFT code", "energy_above_hull_meV_per_atom": 265, "magnetic_order": "none"}, "run_times": {"this_property": ["Our DFT code, r²SCAN single point with Bader charges (13 atoms, 500 k-points): 54 s on 4 vCPUs (AMD EPYC)."]}}